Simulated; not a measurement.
{"formula": "Er5Tl3", "space_group": "P6_3/mcm", "property": "pair of antisites", "of": {"defect": "Er and Tl on each other's sites", "charge": 0}, "method": {"name": "r²SCAN supercell, relaxed in a fixed cell", "program": "our DFT code", "known_error": "It wasn't checked against measurement; in our tests larger cells changed it by up to 0.52 eV, and may change it by more where the two atoms aren't neighbours or leave their sites."}, "notes": ["Two nearby atoms of unlike elements, from among Er and Tl, were exchanged in a supercell of 48 atoms that repeats every 11.0 Å, and all atoms were relaxed in the fixed cell.", "An element's sites are numbered in the order in which the structure lists them.", "The values leave out spin–orbit coupling.", "The remaining notes are on the crystal's structure and ground state.", "Er is calculated as trivalent, with its 4f electrons held in the core, so their moment and levels are left out. Its PAW file is pslibrary's, regenerated with an added f projector that was set by agreement with VASP.", "The ground state's values with spin–orbit coupling are our DFT code's without it, plus the changes that VASP finds in r²SCAN, since our DFT code can't add it with our PAW files that hold 4f electrons in the core."], "values": {"energy_to_exchange_two_nearby_atoms_eV": 2.1}, "structure": {"cell": {"a": 8.875, "c": 6.553}, "sites": [["Er", "4d", "1/3", "2/3", 0], ["Er", "6g", 0.2365, 0, 0.25], ["Tl", "6g", 0.5981, 0, 0.25]], "relaxed_in": "r²SCAN", "starting_structure": "a calculated one from the Materials Project"}, "ground_state": {"method": "r²SCAN", "program": "our DFT code", "energy_above_hull_meV_per_atom": 7, "magnetic_order_without_4f_moments": "none"}, "notes_on_the_results": {"notes": ["The cheapest pair that stays exchanged is Er2–Tl (3.10 Å), whose exchange takes 2.10 eV.", "The mean distance to the atoms that were nearest to each site goes from 3.14 to 3.38 Å with Tl on Er2's site (2 Tl and 1 Er, which end at 3.12 to 3.87 Å) and from 3.15 to 3.32 Å with Er on Tl's site (6 Er and 1 Tl, which end at 3.13 to 3.55 Å). Those atoms are each site's nearest before the swap, and needn't be so afterwards. The distances that shorten by 0.4 Å or more, to under 3.6 Å, are 1 Er–Tl from 3.71 to 3.15 Å and 2 Er–Tl from 3.89 to 3.37 Å. One Tl atom moves by 0.8 Å.", "The swap is set against the supercell relaxed without it, which lies 0.14 eV under the undistorted crystal. One Er lies 7.5 Å away, about as far as the supercell reaches, yet its bond to one Tl, which is 6.2 Å from the defect, goes from 3.59 to 3.49 Å. So the distortion may be that of the defect and its copies together, and a lone one's may differ. A learned potential (PET-OMat) finds the crystal itself ready to distort, as DFT does, so DFT started from the undistorted crystal. Other minima weren't looked for, and one may be lower. Also relaxed: Er1–Tl (3.16 Å), 0.45 eV higher. That comparison is only on the relaxation's coarser k-points. Er2–Tl (3.21 Å) doesn't count, since on relaxing one of the two atoms goes back to its own site. But the exchange of Er2–Tl (3.21 Å) then leaves another defect, with an atom of Tl 3.4 Å from the nearest Tl site. That takes only about 1.5 eV, on the relaxation's k-points and with no further check, so the crystal may disorder more easily than its swap suggests.", "The remaining notes are on the crystal's structure and ground state.", "An estimate puts this formula's other structure higher. It rests on a stored DFT result in our DFT code's r²SCAN+rVV10, shifted by a fit to the scale of our DFT code's r²SCAN. Only the shift depends on a structure that a learned potential relaxed."]}, "run_times": {"this_property": ["The learned potential PET-OMat, relaxations of a supercell with an antisite pair (48 atoms, 3 defect positions): 23 s on 16 vCPUs (AMD EPYC).", "Our DFT code, r²SCAN relaxation in a fixed cell, 4 runs (48 atoms, 3×3×3 k-mesh): from 2.4 min (5 steps) to 4.7 min (13 steps) on 16 vCPUs (Intel Xeon), summing to 14 min.", "Our DFT code, r²SCAN single point, 3 runs: from 31 s (16 atoms, 324 k-points) to 4.4 min (48 atoms, 108 k-points) on 16 vCPUs, summing to 7.5 min.", "Our DFT code, r²SCAN single point (16 atoms, 81 k-points): 32 s on 4 vCPUs (Intel Xeon).", "Together these used 6.0 vCPU-hours.", "Its runs, timed or not, include those on the perfect crystal."]}}